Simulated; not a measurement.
{"formula": "Ag2Ga2SeS3", "space_group": "C2", "property": "shifts of the vibrations at Γ with pressure", "method": {"name": "harmonic modes at Γ, from force constants by perturbation theory in r²SCAN, in cells with 2% less and more volume, with the shape and atoms relaxed", "program": "The DFT code, with our own scripts for the modes and their slopes", "known_error": "In our tests on 14 insulators without moments, half of 62 measured slopes, all under 10 cm⁻¹ per GPa, were met within 0.4, and nine in ten within 1.1."}, "notes": ["A Grüneisen parameter is −d ln ν/d ln V, and a slope is that times the frequency over the bulk modulus, both at zero pressure and 0 K.", "Under 50 cm⁻¹ neither a Grüneisen parameter nor a slope counts as a value, since a small error in the forces can change them much.", "In our tests, two codes' Grüneisen parameters differed by up to 0.15 for lines above 170 cm⁻¹, and mostly by up to 0.4 for those from 90 to 150, and none under 90 was compared. For a line near 90 cm⁻¹ that pressure softens fast, they were −5.9 and −4.4.", "Polar modes are taken at their transverse frequencies.", "The cell's angles change too, so the axes' changes needn't add up to the volume's.", "The remaining notes are on the crystal's structure and ground state.", "r²SCAN puts Cu's and Ag's filled d levels too high, so such a compound's gap is typically 0.6 to 1.1 eV too narrow, and can close."], "values": {"highest_mode_slope_cm-1_per_GPa": 7.7, "highest_mode_gruneisen_parameter": 1.42, "least_gruneisen_parameter_of_modes_from_50_cm-1": 0.61, "modes": [{"frequency_cm-1": 26, "symmetry": "B", "allowed_in": "Raman and infrared", "gruneisen_parameter": null, "slope_cm-1_per_GPa": null, "kinetic_energy_and_motion": "Ag 77%"}, {"frequency_cm-1": 38, "symmetry": "A", "allowed_in": "Raman and infrared", "gruneisen_parameter": null, "slope_cm-1_per_GPa": null, "kinetic_energy_and_motion": "Ag 79%"}, {"frequency_cm-1": 56, "symmetry": "A", "allowed_in": "Raman and infrared", "gruneisen_parameter": 1.2, "slope_cm-1_per_GPa": 1.0, "kinetic_energy_and_motion": "Ag 91%"}, {"frequency_cm-1": 62, "symmetry": "B", "allowed_in": "Raman and infrared", "gruneisen_parameter": 0.7, "slope_cm-1_per_GPa": 0.6, "kinetic_energy_and_motion": "Ag 51%, Ga 34%"}, {"frequency_cm-1": 92, "symmetry": "B", "allowed_in": "Raman and infrared", "gruneisen_parameter": 1.1, "slope_cm-1_per_GPa": 1.6, "kinetic_energy_and_motion": "Ag 40%, Ga 39%"}, {"frequency_cm-1": 92, "symmetry": "A", "allowed_in": "Raman and infrared", "gruneisen_parameter": 1.2, "slope_cm-1_per_GPa": 1.8, "kinetic_energy_and_motion": "Ag 48%, Ga 39%"}, {"frequency_cm-1": 139, "symmetry": "A", "allowed_in": "Raman and infrared", "gruneisen_parameter": 0.7, "slope_cm-1_per_GPa": 1.5, "kinetic_energy_and_motion": "Ga 47%, Se 29%, Ag 18%"}, {"frequency_cm-1": 150, "symmetry": "B", "allowed_in": "Raman and infrared", "gruneisen_parameter": 1.6, "slope_cm-1_per_GPa": 3.8, "kinetic_energy_and_motion": "Se 72%, Ag 18%"}, {"frequency_cm-1": 156, "symmetry": "B", "allowed_in": "Raman and infrared", "gruneisen_parameter": 1.3, "slope_cm-1_per_GPa": 3.1, "kinetic_energy_and_motion": "Ga 57%, Ag 21%, S 18%"}, {"frequency_cm-1": 182, "symmetry": "A", "allowed_in": "Raman and infrared", "gruneisen_parameter": 0.61, "slope_cm-1_per_GPa": 1.7, "kinetic_energy_and_motion": "Ga 67%, S 17%"}, {"frequency_cm-1": 211, "symmetry": "B", "allowed_in": "Raman and infrared", "gruneisen_parameter": 1.58, "slope_cm-1_per_GPa": 5.2, "kinetic_energy_and_motion": "S 78%"}, {"frequency_cm-1": 215, "symmetry": "A", "allowed_in": "Raman and infrared", "gruneisen_parameter": 2.06, "slope_cm-1_per_GPa": 6.8, "kinetic_energy_and_motion": "S 84%"}, {"frequency_cm-1": 229, "symmetry": "A", "allowed_in": "Raman and infrared", "gruneisen_parameter": 1.26, "slope_cm-1_per_GPa": 4.4, "kinetic_energy_and_motion": "Ga 46%, Se 38%, S 16%; stretches Ga–Se"}, {"frequency_cm-1": 235, "symmetry": "B", "allowed_in": "Raman and infrared", "gruneisen_parameter": 1.57, "slope_cm-1_per_GPa": 5.7, "kinetic_energy_and_motion": "S 95%"}, {"frequency_cm-1": 244, "symmetry": "B", "allowed_in": "Raman and infrared", "gruneisen_parameter": 1.42, "slope_cm-1_per_GPa": 5.3, "kinetic_energy_and_motion": "Se 60%, Ga 31%; stretches Ga–Se"}, {"frequency_cm-1": 296, "symmetry": "A", "allowed_in": "Raman and infrared", "gruneisen_parameter": 1.44, "slope_cm-1_per_GPa": 6.6, "kinetic_energy_and_motion": "S 77%, Ga 21%; stretches Ga–S"}, {"frequency_cm-1": 313, "symmetry": "B", "allowed_in": "Raman and infrared", "gruneisen_parameter": 1.44, "slope_cm-1_per_GPa": 7.0, "kinetic_energy_and_motion": "S 64%, Ga 35%; stretches Ga–S"}, {"frequency_cm-1": 320, "symmetry": "A", "allowed_in": "Raman and infrared", "gruneisen_parameter": 1.44, "slope_cm-1_per_GPa": 7.1, "kinetic_energy_and_motion": "S 75%, Ga 25%; stretches Ga–S"}, {"frequency_cm-1": 349, "symmetry": "A", "allowed_in": "Raman and infrared", "gruneisen_parameter": 1.49, "slope_cm-1_per_GPa": 8.0, "kinetic_energy_and_motion": "S 82%, Ga 18%; stretches Ga–S"}, {"frequency_cm-1": 349, "symmetry": "B", "allowed_in": "Raman and infrared", "gruneisen_parameter": 1.36, "slope_cm-1_per_GPa": 7.3, "kinetic_energy_and_motion": "S 87%; stretches Ga–S"}, {"frequency_cm-1": 353, "symmetry": "B", "allowed_in": "Raman and infrared", "gruneisen_parameter": 1.42, "slope_cm-1_per_GPa": 7.7, "kinetic_energy_and_motion": "S 88%; stretches Ga–S"}], "bulk_modulus_GPa": 65, "percent_change_of_axes_for_1_percent_of_volume": {"a": 0.38, "b": 0.34, "c": 0.23}}, "structure": {"cell": {"a": 11.988, "b": 5.763, "c": 5.877, "beta": 118.54}, "sites": [["Ag", "4c", 0.135, 0, 0.871], ["Ga", "4c", 0.126, 0.4825, 0.3803], ["Se", "2a", 0, 0.7101, 0], ["S", "2b", 0, 0.2732, 0.5], ["S", "4c", 0.249, 0.2322, 0.2919]], "relaxed_in": "r²SCAN", "starting_structure": "a calculated one from the Materials Project"}, "ground_state": {"method": "r²SCAN", "program": "dft", "energy_above_hull_meV_per_atom": 3, "magnetic_order": "none"}, "notes_on_the_results": {"notes": ["A separate calculation of its harmonic spectrum, by frozen waves, found no imaginary mode at its own wavevectors."]}, "run_times": {"this_property": ["r²SCAN relaxation in a fixed cell, 7 runs (8 atoms, 245 k-points): from 9 s (2 steps) to 24 s (6 steps) on 16 vCPUs (AMD EPYC), summing to 2.2 min.", "r²SCAN DFPT Γ-point phonons with their ground state, 4 runs (8 atoms): from 38 s (128 k-points) to 1.7 min (576 k-points) on 16 vCPUs (AMD EPYC), summing to 5.4 min.", "Together these used 2.0 vCPU-hours."]}}